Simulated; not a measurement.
{"formula": "Ba3ZnNp2O9", "space_group": "P-3m1", "property": "refractive index and optical absorption", "method": {"name": "r²SCAN by independent particles, moved to HSE06's gap, without excitons, local fields, phonons or spin–orbit coupling", "program": "dft", "known_error": "We have no test on magnets, and in our tests on 54 other crystals with direct gaps over 1.2 eV, it missed the refractive index measured below the gap by 3% on average."}, "notes": ["Spin–orbit coupling, which is left out, splits a partly filled f shell, and may change the gap and this spectrum markedly.", "The onsets share the error of HSE06's gap. We have no test on such magnets, and in our tests on four magnetic dioxides of actinides HSE06 missed the measured gap by 0.3 eV on average.", "The remaining notes are on the crystal's structure and ground state.", "A partly filled 5f shell has several states in r²SCAN, and a calculation can end in one that is up to 0.1 eV per atom above the lowest, with another gap and another ranking of the magnetic orders.", "The ground state's moments on neptunium are the spins alone, without the orbital moments that spin–orbit coupling brings. The real moments on neptunium, and their order, may be quite different, or they may vanish.", "r²SCAN puts the filled 5f levels of neptunium too high and the empty ones too low, so the real gap may be much wider than r²SCAN's, as it was by 1.5 to 2 eV in our tests of three dioxides.", "With spin–orbit coupling a gap in r²SCAN is usually too narrow, so it needn't be nearer the real one than the gap without.", "r²SCAN can choose the wrong magnetic order, or give one to a crystal that really has none."], "caution": "Some of these results are doubtful; see the notes after them.", "structure": {"cell": {"a": 6.014, "c": 7.414}, "sites": [["Ba", "1a", 0, 0, 0], ["Ba", "2d", "1/3", "2/3", 0.3477], ["Zn", "1b", 0, 0, 0.5], ["Np", "2d", "1/3", "2/3", 0.8228], ["O", "3e", 0.5, 0, 0], ["O", "6i", 0.1672, 0.8328, 0.6663]], "relaxed_in": "r²SCAN", "starting_structure": "a calculated one from the Alexandria database"}, "values": {"refractive_index_at_long_wavelengths": 2.08, "electronic_permittivity": 4.33, "refractive_index_at_589_nm": 2.15, "refractive_index_at_589_nm_by_polarisation": {"across c": 2.15, "along c": 2.16}, "birefringence_at_long_wavelengths": 0.042, "birefringence_at_589_nm": 0.085, "abbe_number": null, "onset_of_direct_absorption_at_1_per_μm_eV": 2.69, "onset_above_band_gap_eV": 0.06, "onset_of_direct_absorption_at_10_per_μm_eV": 4.89, "direct_absorption_at_589_nm_per_μm": 0, "efficiency_of_an_ideal_solar_cell_0.5_μm_thick_by_direct_absorption_percent": 8.0}, "ground_state": {"method": "r²SCAN", "program": "dft", "energy_above_hull_meV_per_atom": 37, "magnetic_order": "antiferromagnetic"}, "notes_on_the_results": {"notes": ["Every transition is moved up by 1.95 eV, which makes the least direct gap 2.69 eV, as in HSE06. The band gap in HSE06 is 2.63 eV, and without phonons nothing is absorbed between the two.", "The transition across r²SCAN's least direct gap is weak: its Kane energy 2|p|²/m is 0.03 eV, as a mean over polarisations (0.04 across c and 0.00 along c). No transition at that point up to 3.0 eV higher has a mean Kane energy of 1 eV.", "Some polarisation reaches 1 per μm at 2.69 eV, and at 3.55 eV all of them do, a spread of 0.86 eV. By axis, it is first reached at 2.69 eV across c and 2.89 eV along c.", "Up to 10 eV, the mean ε₂, smoothed by 0.1 eV, has peaks of 0.61 at 3.3 eV, 0.55 at 3.7 eV and 4.0 at 7.0 eV.", "The mean index rises by 0.0995 from 656 to 486 nm, for an Abbe number of 11.6, which doesn't count, since the crystal absorbs at or near those wavelengths.", "Sunlight (AM1.5G) offers 4.7 mA/cm² above the band gap of 2.63 eV, of which a film 500 nm thick on a mirror, with no reflection at its front, absorbs 3.7 by direct transitions. With only the radiative loss of a perfect absorber with that gap, a film's efficiency would be 8.0%. That is as uncertain as the absorption near the edge.", "The shift exceeds the gap that it corrects, so the strength of the absorption near the edge is uncertain. Where that absorption is strong, the index is uncertain too, even at long wavelengths. In a magnet one shift for all transitions is crude, and those within an ion's own shell, which colour many such crystals, are missing. Its magnetic order, with its orbitals, has less symmetry than the given structure, and so adds to any difference between polarisations. Domains, or warmth, would average that part out. With Np, spin–orbit coupling could lower the edge by anything from almost nothing to about 1.2 eV, and no value from this spectrum is corrected for that. If p, d or f levels of Np form a band edge, spin–orbit coupling mixes them, which can brighten a weak or forbidden transition, though not one that parity forbids, and can shrink the spread between polarisations. r²SCAN misplaces the f levels of Np, so the transitions from or to them are unreliable.", "The order of its spins splits polarisations that the given structure makes alike, so the spread of the onsets is unsure, and the birefringence may owe something to that order.", "The remaining notes are on the crystal's structure and ground state.", "In its magnetic order, a distortion strains the crystal by up to 0.6% and shifts atoms by up to 0.02 Å, which is averaged out in the structure that is given."]}, "run_times": {"this_property": ["HSE06 single point with band energies (30 atoms, 24 k-points, bands at 4 k-points, spin-polarised): 41 min on 16 vCPUs (Intel Xeon).", "HSE06 single point with band energies (30 atoms, 24 k-points, bands at 4 k-points, spin-polarised): 29 min on 32 vCPUs (Intel Xeon).", "PBEsol+U single point, 2 runs (30 atoms, 9 k-points, spin-polarised): 57 to 88 s each on 4 vCPUs (Intel Xeon).", "PBEsol+U search for the lowest filling of the orbitals (30 atoms, 9 k-points, spin-polarised, light settings): 8.2 min on 4 vCPUs (Intel Xeon).", "r²SCAN single point with independent-particle optics, 2 runs (30 atoms, 80 k-points, spin-polarised): 1.8 min (1 k-point for the optics, 118 empty bands) and 2.0 h (174 empty bands, k·p interpolation between the k-points) on 16 vCPUs (Intel Xeon).", "Together these used 59 vCPU-hours."]}}